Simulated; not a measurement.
{"subject": "Segregation of Ta in place of Al to the Σ5 (310)[001] symmetric tilt boundary of RhAl (CsCl type)", "series": ["Guests in place of Al at the Σ5 (310)[001] symmetric tilt boundary of RhAl (CsCl type), in which the guest changes", "Ta in place of Al at the grain boundaries of RhAl (CsCl type), in which the boundary changes"], "method": "Plane-wave PAW r²SCAN, at a cutoff of 450 eV, with no spin–orbit coupling, zero-point energy or entropy. The periodic cell has 156 sites and one guest for every 0.84 nm² of the boundary, 8.9 Å from its images. Its size is fixed, and its second boundary, whose atoms are held, is 12.7 Å away. The learned potential PET-MAD proposed forms at the boundary from 33 starts. r²SCAN relaxed 4 of those forms, mostly the likeliest to be lowest. The perfect crystal, in a cell of 128 sites, was searched likewise. Throughout, the perfect crystal included, the guest replaces one Al atom. It may prefer another sort of site, which isn't compared here. A guest beside a vacancy wasn't tried, and a large one may lie lower there. Relaxations ran to 0.015 eV/Å, looser than the program's default, on 5 k-points with a Gaussian smearing of 0.25 eV. Each energy is a single point on 27 k-points, at a smearing of 0.15 eV, with a search for lower electronic states, extrapolated to no smearing. In those the program solves a few k-points and interpolates to the rest, which isn't its default, and the search's trials take a coarser mesh. The other cells' meshes are about as dense. The other methods are such single points on r²SCAN's lowest structures, scaled to their own volume of RhAl: PBEsol (360 eV, lengths × 0.9977) and RPBE (360 eV, lengths × 1.0142). Neighbours are an element's atoms up to 1.25 times as far as its nearest. A Bader charge is left out where the program warned that the basins are ill-defined. A segregation energy is a form's energy less that of the guest's lowest form in the perfect crystal, so a negative one means that the boundary binds it. Whether the guest would dissolve or precipitate isn't tested.", "known_errors": "In our tests on 6 cases in conducting compounds, twice the area moved the lowest segregation energy by 0.03 eV on average (3% of the mean size, and at most 0.05 eV), and the change in the work of separation by 0.02 eV on average (2% of the mean size, and at most 0.03 eV). Harder searches on other potentials found a form over 0.05 eV lower, in the bulk or at the boundary, in 1 of 20 random cases, and on the faces in 1 of 20. The wider cells were of NiAl, RuAl and TiN, the searches were in those, ZrN and TaN, and neither had a silicide or an antisite.", "lab_check": "Too few measurements could be compared to pass or fail our segregation energies in conducting compounds. Against the only one, a loosely measured free energy in NiAl, r²SCAN bound the guest too strongly, by 438% of the measured size.", "clean_boundary": {"method": "r²SCAN", "crystal": "CsCl type", "sigma": 5, "disorientation_deg": 36.87, "energy_J_m2": 1.503, "excess_volume_A": 0.47, "work_of_separation_J_m2": 3.5, "roomiest_hole_radius_A": 2.24, "roomiest_hole_radius_in_the_bulk_A": 1.67, "repeat_in_coincidence_cells": 1, "found_by": "A search of 1,000 trials on interatomic potentials, ranked by the learned PET-MAD, varied the grains' slide, the boundary's number of atoms and its repeat, at the crystal's composition. r²SCAN relaxed the lowest candidates, and this is the lowest of those that ended soundly, or the simplest that ties with it."}, "in_the_perfect_crystal": [{"form": "in place of Al", "r²SCAN": {"site_without_the_guest": {"neighbours": "8 Rh at a mean 2.58 Å and 6 Al at a mean 2.98 Å", "Voronoi_volume_A3": 13.2}, "guest_to_neighbours_A": {"Rh": [2.61, 2.61, 2.61, 2.61, 2.61, 2.61, 2.61, 2.61], "Al": [3.01, 3.01, 3.01, 3.01, 3.01, 3.01]}, "guest_Voronoi_volume_A3": 13.6, "largest_move_of_the_host_A": 0.04, "guest_Bader_charge_e": 1.54}}], "at_the_boundary": [{"form": "in place of Al, on the plane (the roomiest site)", "such_places_per_nm2": 3.56, "r²SCAN": {"site_without_the_guest": {"neighbours": "8 Rh at a mean 2.71 Å and 6 Al at a mean 3.10 Å", "Voronoi_volume_A3": 15.7}, "guest_to_neighbours_A": {"Rh": [2.66, 2.66, 2.66, 2.66, 2.76, 2.76, 2.76, 2.76], "Al": [3.01, 3.01, 3.2, 3.21, 3.21, 3.21]}, "guest_Voronoi_volume_A3": 15.9, "largest_move_of_the_host_A": 0.04, "segregation_energy_eV": -1.06}}, {"form": "in place of Al, 1.9 Å from the plane", "such_places_per_nm2": 7.13, "r²SCAN": {"site_without_the_guest": {"neighbours": "8 Rh at a mean 2.64 Å and 5 Al at a mean 3.01 Å", "Voronoi_volume_A3": 14.4}, "guest_to_neighbours_A": {"Rh": [2.51, 2.51, 2.69, 2.69, 2.71, 2.71, 2.73, 2.73], "Al": [2.97, 3.01, 3.01, 3.02, 3.21]}, "guest_Voronoi_volume_A3": 14.8, "largest_move_of_the_host_A": 0.05, "segregation_energy_eV": -0.94}}, {"form": "in place of Al, 3.1 Å from the plane (the tightest site)", "such_places_per_nm2": 7.13, "r²SCAN": {"site_without_the_guest": {"neighbours": "8 Rh at a mean 2.57 Å and 6 Al at a mean 3.02 Å", "Voronoi_volume_A3": 13.2}, "guest_to_neighbours_A": {"Rh": [2.49, 2.49, 2.63, 2.63, 2.64, 2.64, 2.68, 2.68], "Al": [3.0, 3.01, 3.01, 3.02, 3.08, 3.17]}, "guest_Voronoi_volume_A3": 13.7, "largest_move_of_the_host_A": 0.1, "guest_Bader_charge_e": 1.57, "segregation_energy_eV": -0.77}}, {"form": "in place of Al, 1.3 Å from the plane", "such_places_per_nm2": 7.13, "r²SCAN": {"site_without_the_guest": {"neighbours": "6 Rh at a mean 2.55 Å and 6 Al at a mean 2.90 Å", "Voronoi_volume_A3": 14.2}, "guest_to_neighbours_A": {"Rh": [2.55, 2.55, 2.64, 2.64, 2.67, 2.67], "Al": [2.6, 3.01, 3.01, 3.01, 3.03, 3.05]}, "guest_Voronoi_volume_A3": 15.3, "largest_move_of_the_host_A": 0.17, "segregation_energy_eV": -0.23}}], "lowest_form": {"segregation_energy_eV": {"r²SCAN": -1.06, "PBEsol": -0.99, "RPBE": -0.9}, "agreement": "The methods agree on the sign. In r²SCAN, PBEsol and RPBE the boundary binds the guest. They span 0.16 eV, or 15% of the largest."}, "cohesion": {"method": "The cell is parted at a weak cut, though not the weakest, by 13 Å of vacuum, with a dipole correction, and relaxed. The change in the work of separation is the guest's energy on the faces less that in its lowest form at the boundary (Rice and Wang's measure), so a positive one strengthens it and a negative one embrittles it. This is ideal brittle parting, with no plasticity, and it matters only as far as the guest gathers there. r²SCAN relaxed 3 of the potential's forms on the faces.", "lab_check": "Too few measurements could be compared to pass or fail our changes to cohesion in conducting compounds. r²SCAN had the right sign for 0 of 2 guests that mechanical tests find to strengthen NiAl's boundaries, or for 2 of 2 with the guest left where the cut finds it. No other compound was checked.", "with_the_guest_in_its_lowest_form_on_or_just_under_either_face": {"form": "in place of Al, 2.5 Å beneath the outermost plane of a face that ends in Al", "r²SCAN": {"site_without_the_guest": {"neighbours": "8 Rh at a mean 2.56 Å and 6 Al at a mean 2.96 Å", "Voronoi_volume_A3": 12.9}, "guest_to_neighbours_A": {"Rh": [2.54, 2.54, 2.57, 2.57, 2.66, 2.66, 2.66, 2.66], "Al": [2.8, 3.0, 3.0, 3.01, 3.08, 3.1]}, "guest_Voronoi_volume_A3": 13.5, "largest_move_of_the_host_A": 0.16, "guest_Bader_charge_e": 1.6, "change_in_work_function_eV": -0.05, "segregation_energy_eV": -1.11}, "change_in_work_of_separation_eV_per_guest": {"r²SCAN": -0.04, "PBEsol": -0.07, "RPBE": -0.06}, "at_this_coverage": {"r²SCAN": {"J_m2": -0.01, "percent_of_the_clean_work": -0.2}}, "agreement": "In PBEsol and RPBE it lowers the work of this parting, which may not be the easiest. In r²SCAN the value is within 0.05 eV of zero. They span 0.03 eV, or 43% of the largest."}, "with_the_guest_left_where_that_cut_finds_it": {"form": "in place of Al, 1.5 Å beneath the outermost plane of a face that ends in Rh, though open to the vacuum", "r²SCAN": {"site_without_the_guest": {"neighbours": "6 Rh at a mean 2.54 Å and 5 Al at a mean 3.00 Å"}, "guest_to_neighbours_A": {"Rh": [2.45, 2.45, 2.59, 2.59, 2.7, 2.7], "Al": [3.01, 3.02, 3.02, 3.12, 3.13]}, "largest_move_of_the_host_A": 0.12, "guest_Bader_charge_e": 1.44, "change_in_work_function_eV": 0.23, "segregation_energy_eV": -0.5}, "change_in_work_of_separation_eV_per_guest": {"r²SCAN": 0.57, "PBEsol": 0.49, "RPBE": 0.5}, "at_this_coverage": {"r²SCAN": {"J_m2": 0.11, "percent_of_the_clean_work": 3.1}}, "agreement": "The methods agree on the sign. In r²SCAN, PBEsol and RPBE it raises the work of this parting, which isn't the easiest. They span 0.08 eV, or 14% of the largest."}}, "structure": {"about": "The lowest form at the boundary, relaxed in r²SCAN, in Å, from the guest outwards. The boundary is normal to z.", "cell": [[8.936, 0.0, 0.0], [0.0, 9.419, 0.0], [0.0, 0.0, 25.427]], "atoms": "Ta 0.00 0.00 0.00; Rh 1.50 -1.76 -1.32; Rh -1.50 -1.76 1.32; Rh -1.50 -1.76 -1.32; Rh 1.50 -1.76 1.32; Rh 1.49 1.02 -2.08; Rh -1.49 1.02 -2.08; Rh -1.49 1.02 2.09; Rh 1.49 1.02 2.09; Al 3.01 0.05 0.00; Al -3.01 0.05 0.00; Al 0.00 2.93 -1.29; Al 0.00 2.93 1.30; Al 0.00 -0.88 -3.08; Al 0.00 -0.88 3.08; Al 0.00 -3.68 -1.94; Al 0.00 -3.68 1.95; Al 2.97 2.91 -1.30; Al -2.97 2.91 1.31; Al -2.98 2.91 -1.30; Al 2.98 2.91 1.31; Al 2.99 -0.88 -3.08; Al -2.99 -0.88 3.08; Al -2.99 -0.88 -3.08; Al 2.99 -0.88 3.08; Al 0.00 1.93 -3.98; Al 0.00 1.93 3.98; Rh -1.50 4.65 0.00; Rh 1.50 4.66 0.00; Rh 4.47 -1.77 -1.31; Rh -4.47 -1.77 1.31; Rh 4.47 1.03 -2.09; Rh -4.47 1.03 2.10; Rh 1.49 -2.79 -4.03; Rh -1.49 -2.79 -4.03; Rh -1.49 -2.79 4.03; Rh 1.49 -2.79 4.03; Al 3.00 -3.70 -1.94; Al -3.00 -3.70 1.95; Al -3.00 -3.70 -1.94; Al 3.00 -3.70 1.95; Rh 1.49 3.87 -3.07; Rh -1.49 3.87 -3.07; Rh -1.49 3.87 3.07; Rh 1.49 3.87 3.07; Rh 1.49 0.05 -4.96; Rh -1.49 0.05 -4.96; Rh 1.49 0.05 4.96; Rh -1.49 0.05 4.96; Al 2.98 1.93 -3.99; Al -2.99 1.93 -3.99; Al -2.99 1.93 4.00; Al 2.99 1.93 3.99; Al 0.00 -1.85 -5.88; Al 0.00 -1.85 5.88; Rh 4.47 4.59 0.00; Rh 4.47 -2.79 -4.03; Rh -4.47 -2.79 4.03; Rh 4.47 3.87 -3.07; Rh -4.47 3.87 3.08; Rh 4.47 0.05 -4.97; Rh -4.47 0.05 4.97; Rh 1.49 2.87 -5.87; Rh -1.49 2.87 -5.87; Rh -1.49 2.87 5.87; Rh 1.49 2.87 5.87; Al 0.00 -4.64 -4.96; Al 0.00 -4.64 4.96; Al 2.98 -1.85 -5.88; Al -2.98 -1.85 -5.88; Al 2.98 -1.85 5.88; Al -2.98 -1.85 5.88; Al 0.00 0.99 -6.85; Al 0.00 0.99 6.85; Al 2.98 -4.64 -4.96; Al -2.98 -4.64 -4.96; Al -2.98 -4.64 4.96; Al 2.98 -4.64 4.96; Al 2.98 0.99 -6.85; Al -2.98 0.99 -6.85; Al 2.98 0.99 6.85; Al -2.98 0.99 6.85; Rh 4.47 2.87 -5.88; Rh -4.47 2.87 5.88; Rh 1.49 -3.74 -6.86; Rh -1.49 -3.74 -6.86; Rh 1.49 -3.74 6.86; Rh -1.49 -3.74 6.86; Rh 1.49 -0.91 -7.76; Rh -1.49 -0.91 -7.76; Rh 1.49 -0.91 7.76; Rh -1.49 -0.91 7.76; Al 0.00 3.78 -7.77; Al 0.00 3.77 7.77; Rh 4.47 -3.74 -6.86; Rh 4.47 -3.74 6.86; Rh 4.47 -0.91 -7.76; Rh 4.47 -0.91 7.76; Rh 1.49 1.92 -8.70; Rh -1.49 1.92 -8.70; Rh 1.49 1.92 8.70; Rh -1.49 1.92 8.70; Al 2.98 3.78 -7.77; Al -2.98 3.78 -7.77; Al 2.98 3.77 7.77; Al -2.98 3.77 7.77; Al 0.00 -2.79 -8.75; Al 0.00 -2.79 8.75; Al 2.98 -2.79 -8.75; Al -2.98 -2.79 -8.75; Al 2.98 -2.79 8.75; Al -2.98 -2.79 8.75; Al 0.00 0.02 -9.66; Al 0.00 0.02 9.66; Rh 4.47 1.92 -8.70; Rh 4.47 1.92 8.70; Al 2.98 0.02 -9.66; Al -2.98 0.02 -9.66; Al 2.98 0.02 9.66; Al -2.98 0.02 9.66; Rh 1.49 4.68 -9.66; Rh -1.49 4.68 -9.66; Rh 1.49 4.68 9.66; Rh -1.49 4.67 9.66; Rh -1.49 -1.89 -10.64; Rh 1.49 -1.89 -10.64; Rh 1.49 -1.89 10.64; Rh -1.49 -1.89 10.64; Al 0.00 2.81 -10.78; Al 0.00 2.81 10.78; Al 2.98 2.81 -10.78; Al -2.98 2.81 -10.78; Al 2.98 2.81 10.78; Al -2.98 2.81 10.78; Rh 1.49 0.90 -11.42; Rh -1.49 0.90 -11.42; Rh 1.49 0.90 11.42; Rh -1.49 0.90 11.42; Rh 4.47 4.68 -9.66; Rh 4.47 4.68 9.66; Rh 4.47 -1.89 -10.64; Rh 4.47 -1.89 10.64; Al 0.00 -3.78 -11.41; Al 0.00 -3.78 11.41; Rh 4.47 0.90 -11.42; Rh 4.47 0.90 11.42; Al 2.98 -3.78 -11.41; Al -2.98 -3.78 -11.41; Al 2.98 -3.78 11.41; Al -2.98 -3.78 11.41; Al 0.00 -0.93 -12.71; Al 2.98 -0.93 -12.71; Al -2.98 -0.93 -12.71; Rh 1.49 3.93 -12.71; Rh -1.49 3.93 -12.71; Rh 4.47 3.93 -12.71"}, "run_times": ["relaxations with the learned potential PET-MAD, which propose the guest's sites, 3 runs (128 to 156 atoms): 55 to 118 s each on 16 vCPUs (AMD EPYC, Intel Xeon).", "r²SCAN relaxation, 8 runs (128 to 156 atoms): 104 to 694 s each on 8 vCPUs (AMD EPYC, Intel Xeon).", "r²SCAN single point, with a search for lower electronic states, in the DFT code, 3 runs (128 to 156 atoms): 32 to 118 s each on one H100.", "r²SCAN single point, with a search for lower electronic states, in the DFT code, 6 runs (128 to 156 atoms): 251 to 1,532 s each on 16 vCPUs (AMD EPYC, Intel Xeon).", "PBEsol stresses of the perfect crystal, for its lattice, in the DFT code (2 atoms): 10 s on 16 vCPUs (AMD EPYC).", "PBEsol single point, with a search for lower electronic states, in the DFT code (128 atoms): 136 s on 16 vCPUs (AMD EPYC 9755).", "PBEsol single point, with a search for lower electronic states, in the DFT code, 4 runs (128 to 156 atoms): 21 to 43 s each on one H100.", "RPBE stresses of the perfect crystal, for its lattice, in the DFT code (2 atoms): 8 s on 16 vCPUs (AMD EPYC).", "RPBE single point, with a search for lower electronic states, in the DFT code (128 atoms): 235 s on 16 vCPUs (Intel Xeon).", "RPBE single point, with a search for lower electronic states, in the DFT code, 3 runs (128 to 156 atoms): 17 to 36 s each on one H200.", "PBEsol single point, with a search for lower electronic states, in the DFT code, 2 runs (156 atoms): 23 to 37 s each on one H200.", "RPBE single point, with a search for lower electronic states, in the DFT code, 3 runs (156 atoms): 40 to 48 s each on one H100.", "r²SCAN relaxation (156 atoms): 18 s on one H200.", "r²SCAN relaxation, 4 runs (156 atoms): 12 to 19 s each on one H100.", "r²SCAN single point, with a search for lower electronic states, in the DFT code (156 atoms): 58 s on one H200."]}